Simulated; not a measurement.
{"formula": "Ba2Pd3In", "space_group": "R-3m", "property": "optical response and colour of a metal", "method": {"name": "r²SCAN", "program": "dft", "known_error": "In our tests on 21 metals, its reflectance near 633 nm missed the measured one by 4 percentage points in the median, but by 19 to 28 in copper, TiN and AuAl₂, and in an earlier test by 38 in VN."}, "notes": ["The spectrum is that of independent particles, without local fields or spin–orbit coupling. The free electrons' damping isn't calculated, but taken as 0.1 eV. The transitions between bands are smeared by 0.1 eV, and their lifetimes, which would smooth peaks and dips, are left out.", "A reflectance is a flat surface's at normal incidence, and the colour is that of its mirror reflection in daylight. They and ε are means over polarisations. The film is free-standing and has that mean ε, and the sunlight is AM1.5G. The sphere is far smaller than the wavelength, and a value for a range is a mean over photon energy. The dip is the lowest clear local minimum from 390 to 750 nm, and its place is only rough.", "The lowest plasmon is taken as the first energy at which ε₁ rises through zero with an ε₂ under 2, or under 5 if that zero is sharp. The strongest peak of energy loss can lie far higher."], "values": {"unscreened_plasma_energy_of_free_electrons_eV": 3.43, "least_unscreened_plasma_energy_over_polarisations_eV": 3.29, "polarisation_of_plasmon_and_onset": "along c", "lowest_plasmon_eV": 7.63, "interband_onset_eV": null, "reflectance_percent": {"450 nm": 44, "550 nm": 47, "633 nm": 45, "650 nm": 45}, "permittivity_at_633_nm": {"ε1": 1.2, "ε2": 12}, "dip_in_reflectance": {"wavelength_nm": 630, "reflectance_percent": 45}, "interband_ε2": {"0.5 eV": 42, "0.75 eV": 43, "1 eV": 42, "1.25 eV": 22, "1.5 eV": 15, "2 eV": 13, "3 eV": 9.5, "5 eV": 6.3}, "colour_CIELAB": {"L*": 74, "a*": -4, "b*": 3, "C*": 5}, "sunlight_absorbed_by_an_opaque_piece_percent": 45, "daylight_through_a_10_nm_film_percent": 32, "width_of_hyperbolic_range_eV": 0.0, "absorption_of_a_small_sphere_in_water_um2_per_um3": {"400 to 700 nm": 22, "700 to 1350 nm": 7.5}, "mean_interband_ε2_from_800_to_2500_nm": 33}, "structure": {"cell": {"a": 6.078, "c": 13.321}, "sites": [["Ba", "6c", 0, 0, 0.3718], ["Pd", "9d", 0.5, 0, 0.5], ["In", "3a", 0, 0, 0]], "relaxed_in": "r²SCAN", "starting_structure": "a calculated one from the Alexandria database"}, "ground_state": {"method": "r²SCAN", "program": "dft", "energy_above_hull_meV_per_atom": 75, "magnetic_order": "none"}, "notes_on_the_results": {"notes": ["The free electrons' plasma energy is 3.43 eV (3.3 across c and 3.7 along c). The plasmon is given for light polarised along c, where the crystal conducts best. That polarisation's ε₁ first rises through zero at 2.13 eV, but with an ε₂ of 11 that is too damped to count as a plasmon. The lowest zero that is sharp, or has little loss, is the plasmon at 7.63 eV. By axis, the lowest plasmons are: none under 8 eV (a zero at 0.60 eV is too damped) across c and 7.63 eV (a zero at 2.13 eV is too damped) along c.", "For light polarised along c, the ε₂ of the transitions between bands is already over 1 at 0.3 eV, the lowest energy that is looked at, so no onset is given. A clear window, in which it stays under 1 just above the plasmon, is looked for only where the plasmon lies under 5 eV.", "At 633 nm, by axis, ε is 2.7 + 13i across c and −1.9 + 10i along c. Depending on the polarisation, it reflects 44% across c and 47% along c, a contrast of 3 points.", "The absorption of a small sphere of it in water has no strong, clear peak between 0.5 and 5 eV, but rises to 80 μm² per μm³ by 5 eV. The sphere's plasmon needs ε₁ near −3.5 and a small ε₂.", "From 2.24 eV to 2.93 eV, ε₁ is negative for one polarisation and positive for another, and that is the widest of several such stretches. But to count as hyperbolic it has to be larger in size than ε₂ in both, and no such range is 0.05 eV wide. Within that stretch it comes nearest at 2.76 eV, where ε is −2.0 + 8.4i across c and 2.0 + 11i along c."]}, "run_times": {"this_property": ["r²SCAN single point with independent-particle optics (6 atoms, 484 k-points, 242-point k-mesh for the optics, 112 bands, k·p interpolation between the k-points): 69 s on 4 vCPUs (AMD EPYC)."]}}